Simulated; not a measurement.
{"series": "Au adatoms at a close-packed step of metals' bcc (110) faces", "what_changes": "the substrate's metal", "about": "These values are gathered from the members' own records, and the series may have further members that aren't given here. A pair of members is compared in the methods that have both. The methods disagree on it if two put it in opposite orders, each by more than any stated margin, and it's otherwise too close to tell if one is within that margin. Signs are counted likewise. A percentage is null where the mean size is within the margin. Agreement between methods doesn't show that they're right.", "quantities": [{"quantity": "barrier for hopping along the step's foot, in eV", "methods_and_checks": ["Plane-wave PAW in the DFT code. Sites and paths were searched on a learned potential that was corrected to each member's first method, and were converged in every semilocal one, while any hybrid's values are single points. The steps lie only four to six rows apart, and wider terraces weren't tried. That, the slab's thinness and its k-mesh can each move a small value by a large part of itself. A barrier for hopping is the highest saddle on the lowest route that was found from the adatom's lowest site to a copy of it, less that site's energy. Against 5 measured barriers along steps, r²SCAN+rVV10's median error is 35% (0.27 eV), and against 10 measured Ehrlich–Schwoebel barriers it is 0.15 eV (120% of their mean size), with 0.68 eV the worst. PBEsol's are 39% and 136%, and RPBE's 30% and 98%. Always guessing the median measured value would err by 18% and 0.05 eV (44%), so both miss our marks. It was noticed afterwards that one measured descent probably counts from a trap at the step's brink. Counted so, r²SCAN+rVV10's median error falls to 0.10 eV (85%), which still misses. Real steps have kinks, at which descent can be easier."], "members": [{"member": "V(110)", "note": "Its own record lists a doubt.", "PBEsol": 0.32, "RPBE": 0.261}, {"member": "Fe(110)", "RPBE": 0.235, "r²SCAN+rVV10": 0.305}, {"member": "Nb(110)", "note": "Its own record lists a doubt.", "PBEsol": 0.401, "r²SCAN+rVV10": 0.404, "RPBE": 0.316}, {"member": "Mo(110)", "note": "Its own record lists a doubt.", "r²SCAN+rVV10": 0.275, "PBEsol": 0.275, "RPBE": 0.194}, {"member": "Ta(110)", "note": "Its own record lists a doubt.", "PBEsol": 0.437, "r²SCAN+rVV10": 0.462, "RPBE": 0.348}, {"member": "W(110)", "note": "Its own record lists a doubt.", "r²SCAN+rVV10": 0.285, "PBEsol": 0.279, "RPBE": 0.2}]}, {"quantity": "Ehrlich–Schwoebel barrier, by a hop, in eV", "methods_and_checks": ["Plane-wave PAW in the DFT code. Sites and paths were searched on a learned potential that was corrected to each member's first method, and were converged in every semilocal one, while any hybrid's values are single points. The steps lie only four to six rows apart, and wider terraces weren't tried. That, the slab's thinness and its k-mesh can each move a small value by a large part of itself. An Ehrlich–Schwoebel barrier is the descent's saddle less that of the terrace's hop. Against 5 measured barriers along steps, r²SCAN+rVV10's median error is 35% (0.27 eV), and against 10 measured Ehrlich–Schwoebel barriers it is 0.15 eV (120% of their mean size), with 0.68 eV the worst. PBEsol's are 39% and 136%, and RPBE's 30% and 98%. Always guessing the median measured value would err by 18% and 0.05 eV (44%), so both miss our marks. It was noticed afterwards that one measured descent probably counts from a trap at the step's brink. Counted so, r²SCAN+rVV10's median error falls to 0.10 eV (85%), which still misses. Real steps have kinks, at which descent can be easier."], "members": [{"member": "V(110)", "note": "Its own record lists a doubt.", "PBEsol": 0.465, "RPBE": 0.342}, {"member": "Fe(110)", "RPBE": 0.324, "r²SCAN+rVV10": 0.565}, {"member": "Nb(110)", "note": "Its own record lists a doubt.", "PBEsol": 0.24, "r²SCAN+rVV10": 0.269, "RPBE": 0.094}, {"member": "Mo(110)", "note": "Its own record lists a doubt.", "r²SCAN+rVV10": 0.121, "PBEsol": 0.14, "RPBE": 0.042}, {"member": "Ta(110)", "note": "Its own record lists a doubt.", "PBEsol": 0.209, "r²SCAN+rVV10": 0.213, "RPBE": 0.094}, {"member": "W(110)", "note": "Its own record lists a doubt.", "r²SCAN+rVV10": -0.061, "PBEsol": 0.01, "RPBE": -0.054}], "agreement": {"margin": 0.02, "PBEsol against RPBE": {"on_each_member's_sign": {"agree": 4, "disagree": 0, "too_close_to_tell": 1}, "on_each_pair's_order": {"agree": 9, "disagree": 0, "too_close_to_tell": 1}, "mean_difference": 0.109, "mean_absolute_difference_as_percent_of_the_mean_size": 87.2, "mean_absolute_difference_in_changes_between_members_as_percent_of_their_mean_size": 22.4}, "r²SCAN+rVV10 against RPBE": {"on_each_member's_sign": {"agree": 5, "disagree": 0}, "on_each_pair's_order": {"agree": 9, "disagree": 0, "too_close_to_tell": 1}, "mean_difference": 0.121, "mean_absolute_difference_as_percent_of_the_mean_size": 102.1, "mean_absolute_difference_in_changes_between_members_as_percent_of_their_mean_size": 73.3}}}, {"quantity": "Ehrlich–Schwoebel barrier, by exchange, in eV", "methods_and_checks": ["Plane-wave PAW in the DFT code. Sites and paths were searched on a learned potential that was corrected to each member's first method, and were converged in every semilocal one, while any hybrid's values are single points. The steps lie only four to six rows apart, and wider terraces weren't tried. That, the slab's thinness and its k-mesh can each move a small value by a large part of itself. An Ehrlich–Schwoebel barrier is the descent's saddle less that of the terrace's hop. Against 5 measured barriers along steps, r²SCAN+rVV10's median error is 35% (0.27 eV), and against 10 measured Ehrlich–Schwoebel barriers it is 0.15 eV (120% of their mean size), with 0.68 eV the worst. PBEsol's are 39% and 136%, and RPBE's 30% and 98%. Always guessing the median measured value would err by 18% and 0.05 eV (44%), so both miss our marks. It was noticed afterwards that one measured descent probably counts from a trap at the step's brink. Counted so, r²SCAN+rVV10's median error falls to 0.10 eV (85%), which still misses. Real steps have kinks, at which descent can be easier."], "members": [{"member": "V(110)", "note": "Its own record lists a doubt.", "PBEsol": 0.259, "RPBE": 0.243}, {"member": "Fe(110)", "RPBE": 0.228, "r²SCAN+rVV10": 0.18}, {"member": "Nb(110)", "note": "Its own record lists a doubt.", "PBEsol": 0.563, "r²SCAN+rVV10": 0.551, "RPBE": 0.702}, {"member": "Ta(110)", "note": "Its own record lists a doubt.", "PBEsol": 0.686, "r²SCAN+rVV10": 0.706, "RPBE": 0.81}], "agreement": {"margin": 0.02, "PBEsol against RPBE": {"on_each_member's_sign": {"agree": 3, "disagree": 0}, "on_each_pair's_order": {"agree": 3, "disagree": 0}, "mean_difference": -0.0823, "mean_absolute_difference_as_percent_of_the_mean_size": 15.9, "mean_absolute_difference_in_changes_between_members_as_percent_of_their_mean_size": 27.3}, "r²SCAN+rVV10 against RPBE": {"on_each_member's_sign": {"agree": 3, "disagree": 0}, "on_each_pair's_order": {"agree": 3, "disagree": 0}, "mean_difference": -0.101, "mean_absolute_difference_as_percent_of_the_mean_size": 17.4, "mean_absolute_difference_in_changes_between_members_as_percent_of_their_mean_size": 17.7}}}, {"quantity": "energy at the step's foot, from the terrace, in eV", "methods_and_checks": ["Plane-wave PAW in the DFT code. Sites and paths were searched on a learned potential that was corrected to each member's first method, and were converged in every semilocal one, while any hybrid's values are single points. The steps lie only four to six rows apart, and wider terraces weren't tried. That, the slab's thinness and its k-mesh can each move a small value by a large part of itself. It is negative where the step's foot binds the adatom more strongly than the terrace does. It wasn't checked against measurements."], "members": [{"member": "V(110)", "note": "Its own record lists a doubt.", "PBEsol": -0.382, "RPBE": -0.168}, {"member": "Fe(110)", "RPBE": -0.187, "r²SCAN+rVV10": -0.295}, {"member": "Nb(110)", "note": "Its own record lists a doubt.", "PBEsol": -0.446, "r²SCAN+rVV10": -0.403, "RPBE": -0.245}, {"member": "Mo(110)", "note": "Its own record lists a doubt.", "r²SCAN+rVV10": -0.464, "PBEsol": -0.49, "RPBE": -0.272}, {"member": "Ta(110)", "note": "Its own record lists a doubt.", "PBEsol": -0.33, "r²SCAN+rVV10": -0.322, "RPBE": -0.137}, {"member": "W(110)", "note": "Its own record lists a doubt.", "r²SCAN+rVV10": -0.356, "PBEsol": -0.385, "RPBE": -0.17}], "agreement": {"margin": 0.02, "PBEsol against RPBE": {"on_each_member's_sign": {"agree": 5, "disagree": 0}, "on_each_pair's_order": {"agree": 9, "disagree": 0, "too_close_to_tell": 1}, "mean_difference": -0.208, "mean_absolute_difference_as_percent_of_the_mean_size": 104.9, "mean_absolute_difference_in_changes_between_members_as_percent_of_their_mean_size": 18.4}, "r²SCAN+rVV10 against RPBE": {"on_each_member's_sign": {"agree": 5, "disagree": 0}, "on_each_pair's_order": {"agree": 8, "disagree": 1, "too_close_to_tell": 1}, "mean_difference": -0.166, "mean_absolute_difference_as_percent_of_the_mean_size": 82.0, "mean_absolute_difference_in_changes_between_members_as_percent_of_their_mean_size": 56.8}}}, {"quantity": "adsorption energy at the step's foot, in eV", "methods_and_checks": ["Plane-wave PAW in the DFT code. Sites and paths were searched on a learned potential that was corrected to each member's first method, and were converged in every semilocal one, while any hybrid's values are single points. The steps lie only four to six rows apart, and wider terraces weren't tried. That, the slab's thinness and its k-mesh can each move a small value by a large part of itself. An adsorption energy is from the clean slab and the free atom, and is negative where the atom binds. Against 26 measured adsorption energies of metal atoms, nearly all on metals, r²SCAN+rVV10's median error is 26% (0.53 eV; always guessing the measured median gives 15%), and it binds too strongly in 21. That misses our mark of 10%."], "members": [{"member": "V(110)", "note": "Its own record lists a doubt.", "PBEsol": -4.859, "r²SCAN+rVV10": -4.727, "RPBE": -3.745}, {"member": "Fe(110)", "RPBE": -3.289, "r²SCAN+rVV10": -4.507}, {"member": "Nb(110)", "note": "Its own record lists a doubt.", "PBEsol": -4.788, "r²SCAN+rVV10": -4.885, "RPBE": -3.699}, {"member": "Mo(110)", "note": "Its own record lists a doubt.", "r²SCAN+rVV10": -4.55, "PBEsol": -4.506, "RPBE": -3.374}, {"member": "Ta(110)", "note": "Its own record lists a doubt.", "PBEsol": -4.909, "r²SCAN+rVV10": -5.059, "RPBE": -3.804}, {"member": "W(110)", "note": "Its own record lists a doubt.", "r²SCAN+rVV10": -4.55, "PBEsol": -4.512, "RPBE": -3.354}], "agreement": {"margin": 0.02, "all methods": {"on_each_member's_sign": {"agree": 6, "disagree": 0}, "on_each_pair's_order": {"agree": 13, "disagree": 1, "too_close_to_tell": 1}}, "RPBE against r²SCAN+rVV10": {"on_each_member's_sign": {"agree": 6, "disagree": 0}, "on_each_pair's_order": {"agree": 13, "disagree": 1, "too_close_to_tell": 1}, "mean_difference": 1.17, "mean_absolute_difference_as_percent_of_the_mean_size": 24.8, "mean_absolute_difference_in_changes_between_members_as_percent_of_their_mean_size": 38.1}, "PBEsol against r²SCAN+rVV10": {"on_each_member's_sign": {"agree": 5, "disagree": 0}, "on_each_pair's_order": {"agree": 8, "disagree": 1, "too_close_to_tell": 1}, "mean_difference": 0.0394, "mean_absolute_difference_as_percent_of_the_mean_size": 1.9, "mean_absolute_difference_in_changes_between_members_as_percent_of_their_mean_size": 46.0}}}]}